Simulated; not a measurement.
{"series": "Ions by the loss of X from Zr(NCO)X3, in the gas", "what_changes": "the ligand X", "about": "These values are gathered from the members' own records, and the series may have further members that aren't given here. A pair of members is compared in the methods that have both. The methods disagree on it if two put it in opposite orders, each by more than any stated margin, and it's otherwise too close to tell if one is within that margin. Signs are counted likewise. A percentage is null where the mean size is within the margin. Agreement between methods doesn't show that they're right.", "quantities": [{"quantity": "the threshold at 0 K of dissociative attachment, with the electron on what is lost, in eV", "methods_and_checks": ["A threshold is the least energy that an electron has to bring for the parts at rest, with no barrier or resonance calculated, and a negative one means that the step gives out energy. Single points in PySCF, in a triple-zeta basis with diffuse functions (quadruple zeta for CCSD(T)), on ωB97X-D3(BJ) structures, with a shared spin–orbit shift and, unless the value is vertical, zero-point energy. A member may never have been made. Each ion has the lowest form that any start reached. Other isomers weren't searched for, and may lie lower. Thresholds of attachment aren't checked against measurements."], "members": [{"member": "e⁻ + ZrCl3(NCO) → ZrCl2(NCO) + Cl⁻ (X = Cl)", "ωB97M-V": 1.33, "PBE0-D3(BJ)": 1.4, "r²SCAN-D4": 1.42, "B2GP-PLYP-D3(BJ)": 1.48, "CCSD(T)": 1.42}, {"member": "e⁻ + Zr(NCO)(NMe2)3 → Zr(NCO)(NMe2)2 + NMe2⁻ (X = NMe2, dimethylamido)", "ωB97M-V": 3.39, "PBE0-D3(BJ)": 3.31, "r²SCAN-D4": 3.22, "B2GP-PLYP-D3(BJ)": 3.51}, {"member": "e⁻ + Zr(NCO)(OMe)3 → Zr(NCO)(OMe)2 + OCH3⁻ (X = OMe, methoxo)", "ωB97M-V": 3.42, "PBE0-D3(BJ)": 3.35, "r²SCAN-D4": 3.3, "B2GP-PLYP-D3(BJ)": 3.5}], "agreement": {"margin": 0.05, "all methods": {"on_each_member's_sign": {"agree": 3, "disagree": 0}, "on_each_pair's_order": {"agree": 2, "disagree": 0, "too_close_to_tell": 1}}, "PBE0-D3(BJ) against ωB97M-V": {"on_each_member's_sign": {"agree": 3, "disagree": 0}, "on_each_pair's_order": {"agree": 2, "disagree": 0, "too_close_to_tell": 1}, "mean_difference": -0.0267, "mean_absolute_difference_as_percent_of_the_mean_size": 2.7, "mean_absolute_difference_in_changes_between_members_as_percent_of_their_mean_size": 7.2}, "r²SCAN-D4 against ωB97M-V": {"on_each_member's_sign": {"agree": 3, "disagree": 0}, "on_each_pair's_order": {"agree": 2, "disagree": 0, "too_close_to_tell": 1}, "mean_difference": -0.0667, "mean_absolute_difference_as_percent_of_the_mean_size": 4.7, "mean_absolute_difference_in_changes_between_members_as_percent_of_their_mean_size": 12.4}, "B2GP-PLYP-D3(BJ) against ωB97M-V": {"on_each_member's_sign": {"agree": 3, "disagree": 0}, "on_each_pair's_order": {"agree": 2, "disagree": 0, "too_close_to_tell": 1}, "mean_difference": 0.117, "mean_absolute_difference_as_percent_of_the_mean_size": 4.3, "mean_absolute_difference_in_changes_between_members_as_percent_of_their_mean_size": 3.3}}}, {"quantity": "the threshold at 0 K of dissociative ionisation, in eV", "methods_and_checks": ["A threshold is the least energy that an electron has to bring for the parts at rest, with no barrier or resonance calculated, and a negative one means that the step gives out energy. Single points in PySCF, in a triple-zeta basis with diffuse functions (quadruple zeta for CCSD(T)), on ωB97X-D3(BJ) structures, with a shared spin–orbit shift and, unless the value is vertical, zero-point energy. A member may never have been made. Each ion has the lowest form that any start reached. Other isomers weren't searched for, and may lie lower. The check that follows covers only the members that are marked as within it. On 16 measured thresholds of dissociative ionisation (of halomethanes, three hydrides and three carbonyls), ωB97M-V is off by a mean of 0.25 eV (2.1%), which passes the limit of 3% that was set beforehand, as do its trends."], "members": [{"member": "e⁻ + ZrCl3(NCO) → ZrCl2(NCO)⁺ + Cl + 2 e⁻ (X = Cl)", "ωB97M-V": 12.56, "PBE0-D3(BJ)": 12.5, "r²SCAN-D4": 12.53, "B2GP-PLYP-D3(BJ)": 12.58, "CCSD(T)": 12.58}, {"member": "e⁻ + Zr(NCO)(NMe2)3 → Zr(NCO)(NMe2)2⁺ + NMe2 + 2 e⁻ (X = NMe2, dimethylamido)", "ωB97M-V": 9.72, "PBE0-D3(BJ)": 9.55, "r²SCAN-D4": 9.48, "B2GP-PLYP-D3(BJ)": 9.77}, {"member": "e⁻ + Zr(NCO)(OMe)3 → Zr(NCO)(OMe)2⁺ + OCH3 + 2 e⁻ (X = OMe, methoxo)", "ωB97M-V": 11.25, "PBE0-D3(BJ)": 11.07, "r²SCAN-D4": 11.01, "B2GP-PLYP-D3(BJ)": 11.32}], "agreement": {"margin": 0.05, "all methods": {"on_each_member's_sign": {"agree": 3, "disagree": 0}, "on_each_pair's_order": {"agree": 3, "disagree": 0}}, "PBE0-D3(BJ) against ωB97M-V": {"on_each_member's_sign": {"agree": 3, "disagree": 0}, "on_each_pair's_order": {"agree": 3, "disagree": 0}, "mean_difference": -0.137, "mean_absolute_difference_as_percent_of_the_mean_size": 1.2, "mean_absolute_difference_in_changes_between_members_as_percent_of_their_mean_size": 4.2}, "r²SCAN-D4 against ωB97M-V": {"on_each_member's_sign": {"agree": 3, "disagree": 0}, "on_each_pair's_order": {"agree": 3, "disagree": 0}, "mean_difference": -0.17, "mean_absolute_difference_as_percent_of_the_mean_size": 1.5, "mean_absolute_difference_in_changes_between_members_as_percent_of_their_mean_size": 7.4}, "B2GP-PLYP-D3(BJ) against ωB97M-V": {"on_each_member's_sign": {"agree": 3, "disagree": 0}, "on_each_pair's_order": {"agree": 3, "disagree": 0}, "mean_difference": 0.0467, "mean_absolute_difference_as_percent_of_the_mean_size": 0.4, "mean_absolute_difference_in_changes_between_members_as_percent_of_their_mean_size": 1.8}}}, {"quantity": "the threshold at 0 K of dissociative attachment, with the electron on what remains, in eV", "methods_and_checks": ["A threshold is the least energy that an electron has to bring for the parts at rest, with no barrier or resonance calculated, and a negative one means that the step gives out energy. Single points in PySCF, in a triple-zeta basis with diffuse functions (quadruple zeta for CCSD(T)), on ωB97X-D3(BJ) structures, with a shared spin–orbit shift and, unless the value is vertical, zero-point energy. A member may never have been made. Each ion has the lowest form that any start reached. Other isomers weren't searched for, and may lie lower. Thresholds of attachment aren't checked against measurements."], "members": [{"member": "e⁻ + ZrCl3(NCO) → ZrCl2(NCO)⁻ + Cl (X = Cl)", "note": "The methods disagree on the spin of ZrCl2(NCO)⁻: the triplet is lower in PBE0-D3(BJ), by up to 0.04 eV. The relaxed ZrCl2(NCO)⁻ is taken as the singlet in every method. In ωB97M-V, ZrCl2(NCO)⁻ is a mixture of spins (⟨S²⟩ is 0.27, against 0.00 for a pure singlet), and no energy is corrected for that.", "ωB97M-V": 3.46, "PBE0-D3(BJ)": 3.58, "r²SCAN-D4": 3.65, "B2GP-PLYP-D3(BJ)": 3.64, "CCSD(T)": 3.48}, {"member": "e⁻ + Zr(NCO)(NMe2)3 → Zr(NCO)(NMe2)2⁻ + NMe2 (X = NMe2, dimethylamido)", "ωB97M-V": 3.38, "PBE0-D3(BJ)": 3.35, "r²SCAN-D4": 3.29, "B2GP-PLYP-D3(BJ)": 3.47}, {"member": "e⁻ + Zr(NCO)(OMe)3 → Zr(NCO)(OMe)2⁻ + OCH3 (X = OMe, methoxo)", "ωB97M-V": 4.23, "PBE0-D3(BJ)": 4.18, "r²SCAN-D4": 4.2, "B2GP-PLYP-D3(BJ)": 4.34}], "agreement": {"margin": 0.05, "all methods": {"on_each_member's_sign": {"agree": 3, "disagree": 0}, "on_each_pair's_order": {"agree": 3, "disagree": 0}}, "PBE0-D3(BJ) against ωB97M-V": {"on_each_member's_sign": {"agree": 3, "disagree": 0}, "on_each_pair's_order": {"agree": 3, "disagree": 0}, "mean_difference": 0.0133, "mean_absolute_difference_as_percent_of_the_mean_size": 1.8, "mean_absolute_difference_in_changes_between_members_as_percent_of_their_mean_size": 20.0}, "r²SCAN-D4 against ωB97M-V": {"on_each_member's_sign": {"agree": 3, "disagree": 0}, "on_each_pair's_order": {"agree": 3, "disagree": 0}, "mean_difference": 0.0233, "mean_absolute_difference_as_percent_of_the_mean_size": 2.8, "mean_absolute_difference_in_changes_between_members_as_percent_of_their_mean_size": 32.9}, "B2GP-PLYP-D3(BJ) against ωB97M-V": {"on_each_member's_sign": {"agree": 3, "disagree": 0}, "on_each_pair's_order": {"agree": 3, "disagree": 0}, "mean_difference": 0.127, "mean_absolute_difference_as_percent_of_the_mean_size": 3.4, "mean_absolute_difference_in_changes_between_members_as_percent_of_their_mean_size": 10.6}}}]}